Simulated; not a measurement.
{"formula": "Ag9Ga2Sn", "space_group": "P4/mmm", "property": "optical response and colour of a metal", "method": {"name": "r²SCAN", "program": "dft", "known_error": "In our tests on 21 metals, its reflectance near 633 nm missed the measured one by 4 percentage points in the median, but by 19 to 28 in copper, TiN and AuAl₂, and in an earlier test by 38 in VN."}, "notes": ["The spectrum is that of independent particles, without local fields or spin–orbit coupling. The free electrons' damping isn't calculated, but taken as 0.1 eV. The transitions between bands are smeared by 0.1 eV, and their lifetimes, which would smooth peaks and dips, are left out.", "A reflectance is a flat surface's at normal incidence, and the colour is that of its mirror reflection in daylight. They and ε are means over polarisations. The film is free-standing and has that mean ε, and the sunlight is AM1.5G. The sphere is far smaller than the wavelength, and a value for a range is a mean over photon energy.", "r²SCAN puts the filled d bands of Ag too high, so any transitions from them begin too low, in a true metal by some tenths of an eV.", "The lowest plasmon is taken as the first energy at which ε₁ rises through zero with an ε₂ under 2, or under 5 if that zero is sharp.", "The remaining notes are on the crystal's structure and ground state.", "r²SCAN puts grey tin, the reference for Sn, about 0.1 eV per atom too far below white tin, the metal (against the real difference in Mehl et al., arXiv:2010.07168). So a metal's formation energy can be about 0.1 eV too high for each Sn atom, as our fit to measured intermetallics also finds, with a wide scatter. That changes its energy above the hull only where elemental Sn is a competing phase."], "structure": {"cell": {"a": 4.113, "c": 12.469}, "sites": [["Ag", "1a", 0, 0, 0], ["Ag", "2e", 0, 0.5, 0.5], ["Ag", "2g", 0, 0, 0.3383], ["Ag", "4i", 0, 0.5, 0.1764], ["Ga", "2h", 0.5, 0.5, 0.337], ["Sn", "1c", 0.5, 0.5, 0]], "relaxed_in": "r²SCAN", "starting_structure": "a calculated one from the Alexandria database"}, "values": {"unscreened_plasma_energy_of_free_electrons_eV": 7.39, "least_unscreened_plasma_energy_over_polarisations_eV": 6.82, "polarisation_of_plasmon_and_onset": "across c", "lowest_plasmon_eV": null, "interband_onset_eV": null, "reflectance_percent": {"450 nm": 55, "550 nm": 86, "633 nm": 90, "650 nm": 90}, "permittivity_at_633_nm": {"ε1": -20, "ε2": 5.3}, "interband_ε2": {"0.5 eV": 86, "0.75 eV": 34, "1 eV": 37, "1.25 eV": 24, "1.5 eV": 12, "2 eV": 4.3, "3 eV": 7.5, "5 eV": 3.8}, "plasmonic_quality_−ε1/ε2_at_633_nm": 3.8, "colour_CIELAB": {"L*": 93, "a*": -3, "b*": 22, "C*": 22}, "sunlight_absorbed_by_an_opaque_piece_percent": 17, "daylight_through_a_10_nm_film_percent": 46, "width_of_hyperbolic_range_eV": 0.0, "absorption_of_a_small_sphere_in_water_um2_per_um3": {"400 to 700 nm": 24, "700 to 1350 nm": 1.3}, "mean_interband_ε2_from_800_to_2500_nm": 33}, "ground_state": {"method": "r²SCAN", "program": "dft", "energy_above_hull_meV_per_atom": 45, "magnetic_order": "none"}, "notes_on_the_results": {"notes": ["The free electrons' plasma energy is 7.39 eV (7.7 across c and 6.8 along c). The plasmon is given for light polarised across c, where the crystal conducts best. That polarisation's ε₁ first rises through zero at 8.51 eV, but with an ε₂ of 2.1 that is too damped to count as a plasmon. With such a loss a zero counts only if its width is under a fifth of its energy, and this one's width is more than that energy. That polarisation has no plasmon up to 22 eV.", "Up to 8 eV, the mean ε₂ of the transitions between bands has a local peak of 7.9 at 2.9 eV. For light polarised across c, the ε₂ of the transitions between bands is already over 1 at 0.3 eV, the lowest energy that is looked at, so no onset is given.", "Between 0.5 and 5 eV, a small sphere of it in water absorbs with its most prominent peak at 2.56 eV, where its cross-section for each volume is 45 μm² per μm³ and ε is −5.6 + 5.1i. By 5 eV that cross-section has risen further, to 106. The sphere's plasmon needs ε₁ near −3.5 and a small ε₂."]}, "run_times": {"this_property": ["r²SCAN single point with independent-particle optics (12 atoms, 288 k-points, 172 bands, k·p interpolation between the k-points): 2.6 min on 4 vCPUs (Intel Xeon)."]}}